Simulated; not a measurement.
{"material": "Cd(0001) on V₂C(110) (ζ-Fe₂N structure)", "family": "metal films on conducting carbides and nitrides", "design": {"metal": "Cd(0001)", "substrate": "V2C(110)"}, "interface": "Cd(0001) on V₂C(110) (ζ-Fe₂N structure)", "metal_structure": "hcp", "model": "A clean film on a clean face, at 0 K. It is strained to a common cell with at least six of its atoms to a layer, and never to a smaller one or a multiple of that, even where the two lattices match, so it usually meets the face at many different sites. The work of adhesion is the work to part them, or twice the metal's surface energy if that is less. The contact angle follows from it by the Young–Dupré equation.", "method": "r²SCAN+rVV10 with PAW at 450 eV, in the DFT code. The learned potential PET-MAD searched for the face's reconstruction and the film's placing, and DFT relaxed the lowest that it found, with the ceramic's lower half held and the film's outer layers rigid. There is no dipole correction. Each material's crystal and surface energy, and an insulator's band edges, were calculated once beforehand, and aren't among this design's timed runs.", "check_against_measurements": {"summary": "The work of adhesion was compared with published wetting, mostly read at second hand (Samsonov 1980, Xiao 1996, Nicholas 1998, Frage 2002, and others). Nearly all is of liquid drops, whose works were divided by 0.78, the median ratio of the liquids' measured tensions to the calculated surface energies. Only six pairs on these crystals were scored, too few for a verdict. Changes between Ag, Cu, Co and Ni on TiN were 0.89 J/m² off, against 1.68 for predicting none. The one change of substrate was 2.7 J/m² off, against a single doubtful angle for Co on ZrN, so the least change is supported only for a change of metal. On TiN and TiC, Ag, Cu, Co and Sn came out 0.5 to 1.2 J/m² too high. Pairs that reacted in the laboratory or were disputed were left out, though some are allowed here, such as Co on TiC. The angle was not scored, and the height is unchecked. Those six are all on the rock salt structure. Two that were found later, Cu on Mo₂C and Ag on Ti₂SnC, were missed by 0.1 and 0.2 J/m². The second was calculated to wet fully, so its value is just twice silver's surface energy. The other structures are unchecked, as are films of Sb, Bi and compounds.", "properties": {"work of adhesion": {"bar": "missed, with an error in a change of 1.30 J/m² where at most 0.45 was allowed, on 4 independent changes where 8 were needed", "least_change_taken_as_resolved": "1.5 J/m²"}}}, "caution": "Some of these results are doubtful; see the notes after them.", "work_of_adhesion_J_per_m2": 0.92, "work_to_part_J_per_m2": 2.43, "work_to_part_before_sides_relax_J_per_m2": 3.4, "work_to_part_by_PET_MAD_J_per_m2": 1.84, "given_back_as_sides_relax_J_per_m2": {"film": 0.69, "ceramic": 0.28}, "contact_angle_degrees": 0, "metal_surface_energy_J_per_m2": 0.46, "ceramic_surface_energy_mean_of_both_faces_J_per_m2": 3.64, "first_layer_above_highest_ceramic_atom_angstrom": 1.83, "first_layer_to_nearest_ceramic_atom": {"Cd–V": {"least_angstrom": 2.8, "mean_angstrom": 2.89, "film_atoms": 10, "film_atoms_near_the_least": 10, "near_means_within_angstrom": 0.35}, "Cd–C": {"least_angstrom": 2.31, "mean_angstrom": 3.16, "film_atoms": 10, "film_atoms_near_the_least": 4, "near_means_within_angstrom": 0.35}}, "in_the_top_angstrom_of_a_cell_of_the_bare_face": "4 V and 2 C", "area_angstrom2": 72.8, "film_principal_strains": [-0.0184, -0.0288], "angle_as_laid_between_film_shortest_in_plane_bond_and_face_shortest_repeat_degrees": 30.3, "k_mesh": [5, 2, 1], "crystals": ["V₂C is indexed in Pbcn, with a = 4.503 Å, b = 5.727 Å, c = 4.994 Å, as DFT relaxed it. It started from the Crystallography Open Database's entry 1533881, which PET-MAD relaxed first."], "structure_relaxed_by_PET_MAD": {"cell_angstrom": [[0.0, 4.994, 0.0], [-14.571, 0.0, 0.0], [0.0, 0.0, 31.34]], "elements": ["V", "V", "V", "V", "V", "V", "V", "V", "C", "C", "C", "C", "C", "C", "C", "C", "V", "V", "V", "V", "V", "V", "V", "V", "V", "V", "V", "V", "V", "V", "V", "V", "C", "C", "C", "C", "C", "C", "C", "C", "V", "V", "V", "V", "V", "V", "V", "V", "V", "V", "V", "V", "V", "V", "V", "V", "C", "C", "C", "C", "C", "C", "C", "C", "V", "V", "V", "V", "V", "V", "V", "V", "Cd", "Cd", "Cd", "Cd", "Cd", "Cd", "Cd", "Cd", "Cd", "Cd", "Cd", "Cd", "Cd", "Cd", "Cd", "Cd", "Cd", "Cd", "Cd", "Cd", "Cd", "Cd", "Cd", "Cd", "Cd", "Cd", "Cd", "Cd", "Cd", "Cd", "Cd", "Cd", "Cd", "Cd", "Cd", "Cd", "Cd", "Cd", "Cd", "Cd"], "positions_angstrom": [[-3.346, 2.138, 5.5], [-10.632, 2.138, 5.5], [-6.988, 0.359, 5.5], [-14.273, 0.359, 5.5], [-4.463, 4.532, 6.363], [-11.749, 4.532, 6.363], [-0.82, 2.958, 6.362], [-8.106, 2.958, 6.362], [-6.268, 3.677, 5.989], [-13.554, 3.677, 5.989], [-2.626, 3.813, 5.989], [-9.911, 3.813, 5.989], [-0.141, 1.249, 7.144], [-7.427, 1.249, 7.144], [-3.784, 1.248, 7.144], [-11.07, 1.248, 7.144], [-1.968, 0.386, 7.074], [-9.254, 0.386, 7.074], [-5.611, 2.11, 7.074], [-12.897, 2.11, 7.074], [-3.015, 2.918, 7.968], [-10.301, 2.918, 7.968], [-6.658, 4.572, 7.967], [-13.944, 4.572, 7.967], [-0.512, 2.115, 8.883], [-7.798, 2.115, 8.883], [-4.155, 0.382, 8.883], [-11.441, 0.382, 8.883], [-1.57, 4.615, 9.702], [-8.856, 4.615, 9.702], [-5.213, 2.876, 9.702], [-12.499, 2.876, 9.702], [-7.048, 3.746, 9.756], [-14.334, 3.746, 9.756], [-3.406, 3.746, 9.756], [-10.691, 3.746, 9.756], [-0.913, 1.248, 10.653], [-8.195, 1.243, 10.655], [-4.555, 1.252, 10.662], [-11.84, 1.254, 10.647], [-6.381, 0.372, 10.694], [-13.67, 0.378, 10.688], [-2.742, 2.124, 10.692], [-10.022, 2.122, 10.689], [-3.803, 4.619, 11.553], [-11.085, 4.627, 11.53], [-0.16, 2.878, 11.544], [-7.444, 2.867, 11.545], [-5.005, 2.151, 12.415], [-12.307, 2.167, 12.382], [-1.375, 0.354, 12.4], [-8.654, 0.337, 12.399], [-6.089, 4.626, 13.35], [-13.368, 4.66, 13.326], [-2.44, 2.872, 13.342], [-9.734, 2.845, 13.327], [-4.268, 3.766, 13.35], [-11.55, 3.776, 13.285], [-0.62, 3.742, 13.324], [-7.911, 3.715, 13.321], [-5.42, 1.281, 14.213], [-12.69, 1.319, 14.184], [-1.77, 1.225, 14.192], [-9.058, 1.196, 14.209], [-3.61, 0.432, 14.249], [-10.897, 0.419, 14.222], [-7.265, 2.055, 14.234], [-14.526, 2.1, 14.252], [-0.996, 4.664, 15.033], [-8.453, 4.532, 15.018], [-4.777, 2.892, 15.057], [-11.964, 2.93, 14.993], [-4.56, 2.237, 17.96], [-3.335, 4.671, 17.061], [-7.233, 2.945, 17.112], [-6.016, 5.333, 16.312], [-10.474, 4.275, 17.324], [-9.702, 6.832, 16.419], [-14.046, 2.962, 17.007], [-12.855, 5.452, 16.382], [-16.746, 2.255, 16.262], [-15.266, 5.394, 17.941], [-6.668, 3.072, 20.138], [-5.269, 5.541, 20.256], [-9.443, 2.898, 20.122], [-8.036, 5.472, 18.81], [-12.278, 2.898, 19.362], [-10.845, 5.416, 20.146], [-15.244, 3.032, 19.834], [-13.692, 5.506, 20.457], [-3.624, 3.143, 20.463], [-16.814, 5.618, 20.32], [-5.087, 2.211, 23.054], [-3.63, 4.708, 23.054], [-8.002, 2.211, 23.054], [-6.544, 4.708, 23.054], [-10.916, 2.211, 23.054], [-9.459, 4.708, 23.054], [-13.83, 2.211, 23.054], [-12.373, 4.708, 23.054], [-16.744, 2.211, 23.054], [-15.287, 4.708, 23.054], [-6.544, 3.044, 25.84], [-5.087, 5.541, 25.84], [-9.459, 3.044, 25.84], [-8.001, 5.541, 25.84], [-12.373, 3.044, 25.84], [-10.916, 5.541, 25.84], [-15.287, 3.044, 25.84], [-13.83, 5.541, 25.84], [-3.63, 3.044, 25.84], [-16.744, 5.541, 25.84]]}, "structure_relaxed_by_DFT": {"cell_angstrom": [[0.0, 4.994, 0.0], [-14.571, 0.0, 0.0], [0.0, 0.0, 31.34]], "elements": ["V", "V", "V", "V", "V", "V", "V", "V", "C", "C", "C", "C", "C", "C", "C", "C", "V", "V", "V", "V", "V", "V", "V", "V", "V", "V", "V", "V", "V", "V", "V", "V", "C", "C", "C", "C", "C", "C", "C", "C", "V", "V", "V", "V", "V", "V", "V", "V", "V", "V", "V", "V", "V", "V", "V", "V", "C", "C", "C", "C", "C", "C", "C", "C", "V", "V", "V", "V", "V", "V", "V", "V", "Cd", "Cd", "Cd", "Cd", "Cd", "Cd", "Cd", "Cd", "Cd", "Cd", "Cd", "Cd", "Cd", "Cd", "Cd", "Cd", "Cd", "Cd", "Cd", "Cd", "Cd", "Cd", "Cd", "Cd", "Cd", "Cd", "Cd", "Cd", "Cd", "Cd", "Cd", "Cd", "Cd", "Cd", "Cd", "Cd", "Cd", "Cd", "Cd", "Cd"], "positions_angstrom": [[-3.346, 2.138, 5.5], [-10.632, 2.138, 5.5], [-6.988, 0.359, 5.5], [-14.273, 0.359, 5.5], [-4.463, 4.532, 6.363], [-11.749, 4.532, 6.363], [-0.82, 2.958, 6.362], [-8.106, 2.958, 6.362], [-6.268, 3.677, 5.989], [-13.554, 3.677, 5.989], [-2.626, 3.813, 5.989], [-9.911, 3.813, 5.989], [-0.141, 1.249, 7.144], [-7.427, 1.249, 7.144], [-3.784, 1.248, 7.144], [-11.07, 1.248, 7.144], [-1.968, 0.386, 7.074], [-9.254, 0.386, 7.074], [-5.611, 2.11, 7.074], [-12.897, 2.11, 7.074], [-3.015, 2.918, 7.968], [-10.301, 2.918, 7.968], [-6.658, 4.572, 7.967], [-13.944, 4.572, 7.967], [-0.512, 2.115, 8.883], [-7.798, 2.115, 8.883], [-4.155, 0.382, 8.883], [-11.441, 0.382, 8.883], [-1.57, 4.615, 9.702], [-8.856, 4.615, 9.702], [-5.213, 2.876, 9.702], [-12.499, 2.876, 9.702], [-7.048, 3.746, 9.756], [-14.334, 3.746, 9.756], [-3.406, 3.746, 9.756], [-10.691, 3.746, 9.756], [-0.901, 1.238, 10.65], [-8.185, 1.234, 10.652], [-4.543, 1.259, 10.655], [-11.828, 1.26, 10.645], [-6.367, 0.37, 10.705], [-13.654, 0.375, 10.697], [-2.726, 2.125, 10.705], [-10.009, 2.122, 10.698], [-3.787, 4.628, 11.542], [-11.073, 4.629, 11.529], [-0.143, 2.864, 11.534], [-7.43, 2.858, 11.536], [-5.007, 2.174, 12.4], [-12.303, 2.18, 12.377], [-1.373, 0.324, 12.392], [-8.66, 0.309, 12.389], [-6.086, 4.66, 13.283], [-13.366, 4.681, 13.286], [-2.438, 2.828, 13.285], [-9.728, 2.803, 13.269], [-4.28, 3.772, 13.334], [-11.552, 3.777, 13.286], [-0.63, 3.722, 13.308], [-7.922, 3.704, 13.31], [-5.407, 1.303, 14.188], [-12.669, 1.329, 14.167], [-1.748, 1.189, 14.177], [-9.041, 1.169, 14.189], [-3.62, 0.429, 14.187], [-10.903, 0.402, 14.218], [-7.27, 2.054, 14.173], [-14.534, 2.088, 14.196], [-0.992, 4.616, 15.028], [-8.397, 4.531, 15.021], [-4.735, 2.901, 15.054], [-11.957, 2.93, 14.998], [-4.563, 2.228, 17.894], [-3.351, 4.673, 16.993], [-7.173, 2.915, 17.039], [-6.002, 5.328, 16.232], [-10.46, 4.432, 17.164], [-9.644, 6.971, 16.281], [-14.087, 2.889, 16.93], [-12.958, 5.38, 16.258], [-16.767, 2.235, 16.202], [-15.3, 5.315, 17.885], [-6.663, 3.071, 20.082], [-5.282, 5.544, 20.15], [-9.435, 2.907, 20.046], [-8.044, 5.45, 18.713], [-12.19, 2.884, 19.082], [-10.793, 5.419, 20.112], [-15.146, 3.033, 19.924], [-13.627, 5.512, 20.286], [-3.59, 3.165, 20.327], [-16.826, 5.643, 20.209], [-5.082, 2.212, 22.878], [-3.625, 4.709, 22.878], [-7.997, 2.212, 22.878], [-6.54, 4.709, 22.878], [-10.911, 2.212, 22.878], [-9.454, 4.709, 22.878], [-13.825, 2.212, 22.878], [-12.368, 4.709, 22.878], [-16.74, 2.212, 22.878], [-15.282, 4.709, 22.878], [-6.54, 3.044, 25.663], [-5.082, 5.542, 25.663], [-9.454, 3.044, 25.663], [-7.997, 5.542, 25.663], [-12.368, 3.044, 25.663], [-10.911, 5.542, 25.663], [-15.282, 3.044, 25.663], [-13.825, 5.542, 25.663], [-3.625, 3.044, 25.663], [-16.74, 5.542, 25.663]]}, "work_of_adhesion_is_capped": "The calculated work to part is larger than the metal's own work of cohesion, so the work of adhesion is the latter. The work to part is the interface's, and a margin of under about 0.1 J/m² doesn't settle which would break first.", "notes_on_the_results": {"warnings": ["The first layer's atoms have moved sideways against one another by 0.9 Å in rms, so that layer has turned or rearranged under the rest of the film, and the results are for that structure. In PET-MAD this placing takes 1.84 J/m² to part, against a median of 1.79 for all 16.", "In every placing that PET-MAD tried, some atom left its layer, so this interface is not abrupt."]}, "run_times": ["search of a film's placings with PET-MAD (112 atoms): 105 s on 16 vCPUs (AMD EPYC).", "r²SCAN+rVV10 relaxation of a slab, 6 runs (40 to 112 atoms): 83 to 925 s each on 16 vCPUs (AMD EPYC, Intel Xeon)."]}